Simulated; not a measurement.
{"material": "amorphous Zn₀.₉Al₀.₁O₀.₇₆N₀.₁₉ on Si", "family": "amorphous insulators on silicon, germanium and other cubic channels", "design": {"channel": "Si", "host": "Zn", "guest": "Al", "share": 0.1, "nitrogen": 0.2}, "what": "one cell of amorphous Zn₀.₉Al₀.₁O₀.₇₆N₀.₁₉", "formula": "Al7Zn63N13O54", "method": "Quenched from the melt with the learned potential PET-MAD, which also gave the vibrations, and relaxed with its cell in r²SCAN (our DFT code). The gap with vibrations is from one snapshot, so its difference from the gap at rest is noisy. A gap is at Γ. It passes over one filled level for every 20 anions, and up to as many empty ones that are spread over fewer than ten atoms. The optical permittivity is from r²SCAN in VASP.", "check_against_measurements": {"summary": "This method failed its check, against internal photoemission from one group on 12 channels and photoemission from seven groups on silicon. Between channels, a change in the insulator's conduction edge over the channel's valence edge was 0.68 eV off (root mean square), where 0.5 was allowed and predicting no change gives 0.70. A change of insulator was 0.69 eV off for electrons, against 0.64, and 0.87 for holes, against 0.92. Without silica, both were about twice as far off as predicting no change. Against internal photoemission, the conduction edges of insulators other than silica lay 0.5 eV too low on silicon, on average, and 0.5 eV too high on germanium. Barriers for holes were 0.7 eV too high on average, and Al₂O₃'s and HfO₂'s on silicon 0.9 to 2.3 eV too high. Nine of the alloy channels weren't compared, SiGe among them. The channel's gap, which the barrier for electrons subtracts, is unchecked, as are the density, the permittivity and the bonds.", "properties": {}}, "caveats": ["By our own rule, a cell is partly crystallised if its cations' strongest Bragg peak is over half a perfect crystal's. Glassy ones have 0.15 to 0.4 of it, and some lie between.", "The hybrid's gaps of these glasses can miss those of real films by about 2 eV either way. Silica's is 9.9 eV against a measured 8.9 (Afanas'ev and Stesmans, 2000)."], "quench_ps": 15.6, "partly_crystallised": false, "density_g_cm3": 4.992, "optical_permittivity_zz": 4.693, "gap_ev": {"r2scan": 1.11, "hse06": 2.123, "dielectric_dependent_pbe0": 2.532, "dielectric_dependent_pbe0_with_vibrations": 2.42}, "cations": {"Al": {"anions_around": 4.0, "median_bond_angstrom": 1.79}, "Zn": {"anions_around": 3.683, "median_bond_angstrom": 1.981}}, "largest_force_left_ev_angstrom": 0.036, "structure_from_learned_potential": {"lattice_angstrom": [[12.133, 0.0, 0.0], [0.0, 12.133, 0.0], [0.0, 0.0, 12.133]], "sites_fractional": [["Al", 0.8768, 0.6699, 0.1838], ["Zn", 0.7638, 0.6125, 0.9632], ["N", 0.494, 0.781, 0.8859], ["Zn", 0.8443, 0.0409, 0.1591], ["O", 0.6715, 0.7161, 0.7163], ["O", 0.7324, 0.2294, 0.2943], ["O", 0.6968, 0.8482, 0.4606], ["O", 0.8261, 0.0843, 0.45], ["Zn", 0.6142, 0.575, 0.7554], ["Zn", 0.6834, 0.7829, 0.0841], ["O", 0.3578, 0.5939, 0.032], ["O", 0.6604, 0.9887, 0.8381], ["Zn", 0.0031, 0.0307, 0.9174], ["O", 0.1409, 0.2791, 0.9318], ["Zn", 0.6402, 0.2139, 0.1538], ["O", 0.342, 0.4078, 0.2267], ["O", 0.5805, 0.9048, 0.0783], ["Al", 0.3453, 0.1687, 0.6797], ["Zn", 0.8819, 0.8382, 0.9956], ["O", 0.4358, 0.233, 0.5782], ["N", 0.2539, 0.0636, 0.6186], ["O", 0.5216, 0.343, 0.8501], ["Zn", 0.3928, 0.4309, 0.7991], ["Al", 0.1652, 0.3556, 0.8085], ["Zn", 0.8303, 0.7175, 0.7817], ["Zn", 0.3511, 0.9241, 0.584], ["Zn", 0.0335, 0.8822, 0.1671], ["Zn", 0.9954, 0.5895, 0.9991], ["N", 0.7592, 0.774, 0.9348], ["Zn", 0.4824, 0.6344, 0.9455], ["Zn", 0.3003, 0.7152, 0.1533], ["O", 0.9046, 0.5934, 0.867], ["Zn", 0.1093, 0.5996, 0.2212], ["O", 0.911, 0.8838, 0.2753], ["Zn", 0.1746, 0.7366, 0.6782], ["O", 0.2604, 0.8849, 0.4489], ["Zn", 0.6015, 0.9507, 0.5132], ["Zn", 0.221, 0.5962, 0.9312], ["O", 0.7261, 0.4626, 0.7153], ["Al", 0.7631, 0.3436, 0.3753], ["Zn", 0.2089, 0.858, 0.9291], ["O", 0.7031, 0.0013, 0.2641], ["Zn", 0.3596, 0.5408, 0.3395], ["Zn", 0.4427, 0.8544, 0.0107], ["Zn", 0.182, 0.505, 0.522], ["Zn", 0.9766, 0.7665, 0.3771], ["Zn", 0.4085, 0.1516, 0.1585], ["N", 0.2524, 0.6485, 0.2853], ["O", 0.9181, 0.4988, 0.5427], ["O", 0.9612, 0.1126, 0.2401], ["Zn", 0.9379, 0.2517, 0.7777], ["Zn", 0.2735, 0.4846, 0.1129], ["Zn", 0.2189, 0.73, 0.4206], ["N", 0.9712, 0.6315, 0.2987], ["O", 0.1575, 0.3521, 0.5163], ["O", 0.8952, 0.128, 0.8654], ["N", 0.2862, 0.1669, 0.3771], ["Zn", 0.1377, 0.96, 0.527], ["O", 0.5041, 0.2337, 0.2546], ["O", 0.746, 0.1254, 0.065], ["Zn", 0.9583, 0.0125, 0.3682], ["Zn", 0.6074, 0.406, 0.9678], ["Zn", 0.6367, 0.0319, 0.9905], ["O", 0.2636, 0.1248, 0.1013], ["Zn", 0.2027, 0.1378, 0.9566], ["O", 0.0459, 0.0971, 0.4931], ["N", 0.1233, 0.5246, 0.068], ["Zn", 0.7586, 0.4882, 0.5637], ["Zn", 0.3862, 0.7578, 0.7829], ["Zn", 0.1203, 0.1237, 0.1989], ["Zn", 0.6014, 0.2277, 0.5627], ["Zn", 0.7828, 0.0632, 0.7636], ["O", 0.9134, 0.3223, 0.1019], ["Zn", 0.8409, 0.2304, 0.9903], ["Zn", 0.2553, 0.2881, 0.2821], ["N", 0.8831, 0.745, 0.6358], ["O", 0.4987, 0.9588, 0.623], ["O", 0.1153, 0.2865, 0.2051], ["Al", 0.9536, 0.8748, 0.6192], ["O", 0.975, 0.7423, 0.0932], ["O", 0.4545, 0.5667, 0.7449], ["N", 0.2962, 0.8362, 0.0591], ["O", 0.8897, 0.003, 0.656], ["O", 0.0296, 0.3804, 0.7564], ["N", 0.7356, 0.7194, 0.2188], ["O", 0.6705, 0.5972, 0.4843], ["O", 0.639, 0.3736, 0.1139], ["Zn", 0.5488, 0.0503, 0.7389], ["N", 0.3811, 0.497, 0.5005], ["Zn", 0.0752, 0.3627, 0.0633], ["Zn", 0.4768, 0.2031, 0.9069], ["Zn", 0.8783, 0.4565, 0.7968], ["Zn", 0.9853, 0.6402, 0.5815], ["O", 0.5913, 0.1057, 0.4466], ["O", 0.9117, 0.3389, 0.3923], ["Zn", 0.3867, 0.6145, 0.6054], ["O", 0.8, 0.333, 0.8742], ["O", 0.7666, 0.4679, 0.2995], ["O", 0.5221, 0.1432, 0.0398], ["O", 0.1494, 0.9686, 0.2374], ["Al", 0.714, 0.1055, 0.366], ["Zn", 0.5455, 0.4907, 0.4704], ["O", 0.9955, 0.8819, 0.4769], ["Zn", 0.7539, 0.8468, 0.315], ["O", 0.2455, 0.4718, 0.8373], ["N", 0.153, 0.0021, 0.8929], ["O", 0.6631, 0.1719, 0.7005], ["O", 0.2182, 0.728, 0.8363], ["Zn", 0.6685, 0.6045, 0.3107], ["O", 0.6209, 0.5553, 0.9252], ["O", 0.4092, 0.0028, 0.2452], ["O", 0.5255, 0.5251, 0.3092], ["Al", 0.9148, 0.1118, 0.5591], ["Zn", 0.5111, 0.3922, 0.2259], ["Zn", 0.7295, 0.7323, 0.5653], ["O", 0.9075, 0.2391, 0.6225], ["Zn", 0.9568, 0.2712, 0.2547], ["O", 0.9466, 0.9662, 0.0514], ["O", 0.6686, 0.3578, 0.4878], ["Zn", 0.919, 0.5059, 0.3763], ["O", 0.3388, 0.7639, 0.6359], ["Zn", 0.6364, 0.8239, 0.8337], ["Zn", 0.5555, 0.97, 0.2208], ["Zn", 0.278, 0.0079, 0.3495], ["Zn", 0.3342, 0.359, 0.5651], ["Zn", 0.9949, 0.3525, 0.5516], ["Zn", 0.7932, 0.4233, 0.1437], ["O", 0.092, 0.8799, 0.673], ["Zn", 0.445, 0.1689, 0.3988], ["Zn", 0.2817, 0.9655, 0.1386], ["O", 0.8523, 0.5603, 0.0877], ["N", 0.1403, 0.6506, 0.5437], ["O", 0.275, 0.2943, 0.7215], ["Zn", 0.1752, 0.0094, 0.7415], ["Zn", 0.1857, 0.1801, 0.5014], ["O", 0.4134, 0.1168, 0.7966], ["Zn", 0.6793, 0.316, 0.7671]]}, "structure_after_r2scan": {"lattice_angstrom": [[11.816, -0.006, 0.138], [-0.006, 12.216, 0.054], [0.138, 0.054, 12.34]], "sites_fractional": [["Al", 0.8763, 0.6736, 0.1831], ["Zn", 0.7637, 0.6167, 0.965], ["N", 0.4939, 0.778, 0.8912], ["Zn", 0.8444, 0.041, 0.1592], ["O", 0.6706, 0.7192, 0.7189], ["O", 0.7327, 0.2312, 0.2937], ["O", 0.6977, 0.8452, 0.4619], ["O", 0.8242, 0.0824, 0.4492], ["Zn", 0.6155, 0.5774, 0.7585], ["Zn", 0.6828, 0.7861, 0.0812], ["O", 0.3582, 0.5939, 0.0398], ["O", 0.6591, 0.9916, 0.8398], ["Zn", 0.9997, 0.0344, 0.9187], ["O", 0.1444, 0.2765, 0.9358], ["Zn", 0.6403, 0.2168, 0.1515], ["O", 0.3405, 0.4093, 0.2324], ["O", 0.5797, 0.9088, 0.0763], ["Al", 0.3408, 0.1708, 0.6818], ["Zn", 0.8889, 0.8385, 0.995], ["O", 0.4339, 0.2348, 0.5813], ["N", 0.2535, 0.0636, 0.6189], ["O", 0.5212, 0.3469, 0.8499], ["Zn", 0.3986, 0.4408, 0.8055], ["Al", 0.1656, 0.3561, 0.8154], ["Zn", 0.8332, 0.7159, 0.7822], ["Zn", 0.3554, 0.9225, 0.5874], ["Zn", 0.0372, 0.8812, 0.1667], ["Zn", 0.9956, 0.5855, 0.9988], ["N", 0.7643, 0.7763, 0.9326], ["Zn", 0.4896, 0.6369, 0.9613], ["Zn", 0.2978, 0.7158, 0.1547], ["O", 0.9056, 0.5896, 0.8688], ["Zn", 0.1084, 0.5992, 0.2213], ["O", 0.9132, 0.8832, 0.278], ["Zn", 0.1769, 0.7352, 0.68], ["O", 0.2684, 0.8842, 0.4515], ["Zn", 0.6091, 0.9539, 0.5161], ["Zn", 0.2213, 0.5962, 0.9372], ["O", 0.7279, 0.4612, 0.7145], ["Al", 0.7596, 0.3452, 0.3728], ["Zn", 0.2052, 0.8532, 0.926], ["O", 0.704, 0.0028, 0.2653], ["Zn", 0.3584, 0.5416, 0.3395], ["Zn", 0.4387, 0.8561, 0.0103], ["Zn", 0.1867, 0.504, 0.5162], ["Zn", 0.9759, 0.7667, 0.379], ["Zn", 0.4055, 0.1521, 0.1577], ["N", 0.251, 0.6506, 0.288], ["O", 0.9214, 0.4962, 0.5361], ["O", 0.9598, 0.1132, 0.2406], ["Zn", 0.9508, 0.2437, 0.7658], ["Zn", 0.2739, 0.4809, 0.1171], ["Zn", 0.2209, 0.732, 0.4225], ["N", 0.9672, 0.6355, 0.2989], ["O", 0.16, 0.3506, 0.5062], ["O", 0.8936, 0.1348, 0.8619], ["N", 0.2856, 0.1627, 0.3741], ["Zn", 0.1418, 0.9588, 0.5287], ["O", 0.5027, 0.2333, 0.2509], ["O", 0.7462, 0.1256, 0.0658], ["Zn", 0.9653, 0.0098, 0.3655], ["Zn", 0.63, 0.4007, 0.9603], ["Zn", 0.6353, 0.0368, 0.9892], ["O", 0.26, 0.1218, 0.098], ["Zn", 0.2056, 0.1333, 0.9531], ["O", 0.0476, 0.0923, 0.4881], ["N", 0.1229, 0.5228, 0.0714], ["Zn", 0.7583, 0.4873, 0.5641], ["Zn", 0.3926, 0.7398, 0.785], ["Zn", 0.1224, 0.1255, 0.2], ["Zn", 0.6003, 0.225, 0.5614], ["Zn", 0.7824, 0.0647, 0.7612], ["O", 0.9121, 0.3223, 0.0987], ["Zn", 0.839, 0.2339, 0.9878], ["Zn", 0.2519, 0.2901, 0.2911], ["N", 0.8843, 0.7408, 0.6355], ["O", 0.5044, 0.9622, 0.6271], ["O", 0.1162, 0.2885, 0.2059], ["Al", 0.9535, 0.8716, 0.6177], ["O", 0.9787, 0.7448, 0.0935], ["O", 0.4526, 0.5724, 0.7368], ["N", 0.286, 0.8343, 0.0589], ["O", 0.8879, 0.0008, 0.653], ["O", 0.0248, 0.3798, 0.7712], ["N", 0.7308, 0.7242, 0.2166], ["O", 0.6716, 0.5965, 0.4841], ["O", 0.6368, 0.3753, 0.112], ["Zn", 0.545, 0.0516, 0.7435], ["N", 0.3771, 0.4973, 0.5007], ["Zn", 0.0783, 0.3609, 0.0643], ["Zn", 0.4708, 0.2091, 0.9061], ["Zn", 0.8734, 0.4515, 0.8052], ["Zn", 0.9887, 0.6358, 0.5809], ["O", 0.5892, 0.1064, 0.4456], ["O", 0.9112, 0.3398, 0.3872], ["Zn", 0.3832, 0.6182, 0.5984], ["O", 0.7745, 0.34, 0.8882], ["O", 0.7642, 0.4685, 0.2979], ["O", 0.5182, 0.1477, 0.0351], ["O", 0.148, 0.9686, 0.243], ["Al", 0.7147, 0.1071, 0.3635], ["Zn", 0.5447, 0.4898, 0.4689], ["O", 0.9984, 0.8797, 0.4774], ["Zn", 0.7517, 0.8465, 0.3154], ["O", 0.2467, 0.4707, 0.8456], ["N", 0.1525, 0.9992, 0.8908], ["O", 0.6641, 0.173, 0.6979], ["O", 0.2165, 0.7226, 0.8377], ["Zn", 0.6676, 0.6074, 0.3099], ["O", 0.6226, 0.5537, 0.924], ["O", 0.4065, 0.0003, 0.2382], ["O", 0.5257, 0.5238, 0.3103], ["Al", 0.9142, 0.1077, 0.5551], ["Zn", 0.5115, 0.3937, 0.2242], ["Zn", 0.7288, 0.7299, 0.5673], ["O", 0.9148, 0.235, 0.6172], ["Zn", 0.9525, 0.2707, 0.2503], ["O", 0.9483, 0.9677, 0.0531], ["O", 0.6668, 0.3581, 0.4877], ["Zn", 0.9162, 0.5086, 0.374], ["O", 0.3453, 0.7655, 0.6406], ["Zn", 0.6382, 0.8266, 0.8356], ["Zn", 0.5571, 0.9707, 0.2175], ["Zn", 0.2785, 0.0041, 0.3481], ["Zn", 0.3328, 0.3605, 0.571], ["Zn", 0.9935, 0.3479, 0.5319], ["Zn", 0.7923, 0.4268, 0.1438], ["O", 0.0927, 0.8776, 0.6729], ["Zn", 0.4455, 0.1664, 0.3943], ["Zn", 0.2778, 0.9646, 0.1349], ["O", 0.8503, 0.5651, 0.0896], ["N", 0.1483, 0.6492, 0.5466], ["O", 0.2649, 0.2937, 0.7193], ["Zn", 0.1726, 0.007, 0.7411], ["Zn", 0.1893, 0.1765, 0.5023], ["O", 0.4075, 0.1217, 0.7987], ["Zn", 0.674, 0.3156, 0.7614]]}, "run_times": ["r²SCAN and HSE06 on the channel's crystal in our DFT code (8 atoms): 26 s on 16 vCPUs (Intel Xeon).", "melt, quench and vibrations of the glass with PET-MAD, 6 runs (137 atoms): 1,464 to 2,942 s each on 4 vCPUs (AMD EPYC, Intel Xeon).", "r²SCAN relaxation of the glass in our DFT code, 6 runs (137 atoms): 277 to 1,744 s each on 16 vCPUs (Intel Xeon).", "levels of the glass in our DFT code, once with HSE06 and twice with dielectric-dependent PBE0, 6 runs (137 atoms): 796 to 1,626 s each on 16 vCPUs (Intel Xeon).", "melt and quench of the insulator on the channel with PET-MAD, 10 runs (259 atoms): 1,018 to 1,546 s each on 16 vCPUs (AMD EPYC, Intel Xeon).", "r²SCAN relaxation of the stack in our DFT code, 10 runs (259 atoms): 207 to 738 s each on 16 vCPUs (AMD EPYC, Intel Xeon)."]}